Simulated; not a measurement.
{"material": "amorphous Al₇₅Ge₂₀Zr₅ oxide", "family": "silicate glasses and oxynitrides", "design": {"base": "Al", "second": "Ge", "second_percent": 20, "third": "Zr", "third_percent": 5, "fourth": null, "fourth_percent": 0, "nitrogen": 0}, "nominal_atomic_percent": {"Al": 28.57, "Ge": 7.62, "O": 61.9, "Zr": 1.9}, "method": "One cell of this glass, which learned potentials quenched from the melt and DFT then relaxed. One cell's values scatter about the glass's. Springs kept the hot anions from pairing. So fast a quench leaves more disorder than a real glass has, and the composition may really crystallise or unmix. VASP then calculated the cells in r²SCAN+rVV10 at one k-point, without spin. A cell counts as relaxed if no force is over 0.15 eV/Å. A learned potential proposes how the ions follow a strain or a field, and directions in which it slides are pinned. That can leave one cell's modulus a fifth too high. The moduli are Voigt's averages, an upper bound. Neighbours are counted within 1.32 times the cation's usual distance to its three nearest anions, and their means are over the cations. The mean bond length averages each kind of bond's median. The formation energy is from the elements' crystals and molecules, whose runs had their own cutoff and k-meshes, with no correction. The electrons' responses are plain r²SCAN's. The spectrum is of independent electrons on a finer mesh, with the empty bands raised by HSE06's shift. Tauc's line is fitted where α is 30,000 to 200,000 per cm, and no gap is given where it ends well below the cells' lowest transitions. The index is at 633 nm, from ε∞ in a finite field, with that spectrum's dispersion.", "check_against_measurements": {"summary": "Against measurements on dense films and bulk glasses of oxides and oxynitrides, this method's mean error, and its root-mean-square error in a change, were: density 1% low and 5% (45 cases); Young's modulus 18% low and 21% (29 cases); index 1% high and 3% (34 cases); dielectric constant κ 3% low and 37% (76 cases); Tauc gap 13% low and 23% (31 cases, and 1 with no value). Over amorphous materials of all sorts, they were 1% high and 2% for 50 bond lengths, and 1% high and 13% for 53 coordination numbers. No formation energy or thermal conductivity was compared.", "properties": {"density": {"bar": "met", "least_change_taken_as_resolved": "12%"}, "Young's modulus": {"bar": "missed, with an error in a change of 21% (23% among films), against a bar of 11% and 64% for predicting no change", "least_change_taken_as_resolved": "26%"}, "refractive index": {"bar": "missed, with an error in a change of 4.1% among films, against a bar of 3.5% and 19% for predicting no change", "least_change_taken_as_resolved": "7%"}, "dielectric constant κ": {"bar": "missed, with an error in a change of 37% (45% among films), against a bar of 15% and 90% for predicting no change", "least_change_taken_as_resolved": "45%"}, "Tauc gap": {"bar": "missed, with an error in a change of 23%, against a bar of 9% and 39% for predicting no change", "least_change_taken_as_resolved": "26%"}, "mean bond length": {"bar": "missed, with an error in a change of 2.7% among films, against a bar of 2% and 22% for predicting no change", "least_change_taken_as_resolved": "4%"}, "mean coordination number": {"bar": "missed, with an error in a change of 13% (15% among films), against a bar of 10% and 69% for predicting no change", "least_change_taken_as_resolved": "17%"}}}, "atoms_in_the_cell": {"Al": 28, "Ge": 7, "O": 60, "Zr": 2}, "density_g_per_cm3": 3.71, "youngs_modulus_gpa": 141.359, "mean_coordination": 4.757, "mean_bond_length_angstrom": 1.838, "formation_energy_ev_per_atom": -2.94, "static_dielectric_constant": 8.901, "refractive_index": 1.739, "tauc_gap_ev": 5.085, "bulk_modulus_gpa": 128.276, "shear_modulus_gpa": 53.694, "electronic_dielectric_constant": 2.968, "hse06_gap_between_levels_at_gamma_ev": 4.791, "failures": [], "structure_from_the_learned_potential": {"cubic_cell_side_angstrom": 10.247, "positions_angstrom": {"Al": [[3.056, 8.662, 1.917], [7.818, 3.799, 6.016], [9.148, 0.848, 5.825], [4.004, 7.172, 9.312], [9.547, 7.965, 9.953], [4.209, 1.656, 7.776], [8.676, 8.122, 5.201], [1.399, 1.385, 7.582], [9.394, 5.947, 7.747], [3.094, 3.526, 5.604], [1.134, 2.068, 4.077], [3.847, 0.004, 4.413], [6.713, 6.812, 7.112], [2.375, 5.948, 7.598], [5.822, 10.205, 2.189], [6.049, 1.963, 3.852], [1.456, 9.548, 5.326], [7.994, 7.957, 1.897], [0.45, 5.046, 5.133], [4.218, 8.739, 7.09], [8.887, 2.793, 8.375], [2.757, 4.501, 0.386], [10.234, 5.506, 0.715], [8.963, 0.653, 2.743], [6.418, 9.96, 6.352], [5.475, 6.868, 2.119], [2.203, 6.321, 2.894], [10.231, 7.774, 3.141]], "Ge": [[8.702, 3.167, 0.876], [1.318, 1.964, 1.084], [5.225, 4.558, 7.524], [6.603, 9.446, 9.395], [4.334, 4.301, 3.137], [6.568, 5.847, 9.955], [1.898, 9.614, 9.702]], "O": [[1.626, 8.157, 2.703], [8.025, 9.758, 5.479], [0.142, 2.002, 8.498], [9.447, 4.463, 2.111], [7.268, 0.818, 2.945], [7.617, 6.56, 8.745], [0.523, 0.367, 6.411], [6.056, 0.277, 0.426], [8.995, 4.691, 4.959], [5.207, 6.263, 8.09], [9.511, 4.173, 9.952], [9.218, 9.223, 2.493], [7.789, 2.299, 9.763], [2.959, 5.566, 9.248], [1.723, 2.663, 2.59], [5.85, 8.2, 6.325], [6.526, 5.122, 6.378], [9.711, 1.718, 1.411], [3.162, 9.038, 5.576], [5.343, 2.881, 7.107], [8.296, 2.131, 6.645], [6.315, 8.444, 2.302], [10.203, 6.489, 9.244], [9.688, 7.154, 1.349], [0.276, 9.23, 9.37], [8.367, 7.164, 3.658], [0.793, 5.732, 6.788], [1.863, 3.079, 10.166], [2.951, 8.361, 0.146], [4.384, 3.018, 4.379], [4.125, 9.755, 2.743], [0.69, 6.185, 3.837], [5.118, 6.621, 0.374], [2.532, 0.252, 8.367], [2.792, 2.202, 6.809], [1.671, 5.521, 1.342], [4.847, 0.171, 7.152], [7.085, 3.275, 4.404], [7.337, 10.0, 7.951], [7.278, 6.217, 1.377], [1.915, 0.314, 0.966], [7.178, 3.523, 1.712], [3.781, 7.111, 2.45], [3.517, 4.85, 6.713], [5.5, 0.536, 4.813], [3.009, 7.606, 7.781], [0.12, 8.528, 4.849], [7.915, 8.607, 0.101], [6.014, 4.274, 9.378], [3.004, 5.078, 3.925], [4.313, 2.089, 9.446], [1.328, 3.468, 5.146], [9.748, 1.369, 4.176], [5.721, 5.432, 3.226], [4.19, 4.065, 1.389], [8.715, 4.343, 7.525], [2.172, 0.665, 4.358], [8.476, 7.082, 6.584], [5.133, 8.583, 8.902], [5.188, 1.772, 2.276]], "Zr": [[7.834, 4.912, 3.247], [5.734, 2.45, 0.412]]}}, "structure_relaxed_by_dft": {"cubic_cell_side_angstrom": 10.251, "positions_angstrom": {"Al": [[3.06, 8.659, 1.916], [7.823, 3.801, 6.018], [9.155, 0.849, 5.822], [4.008, 7.183, 9.318], [9.543, 7.958, 9.951], [4.206, 1.65, 7.779], [8.679, 8.126, 5.203], [1.396, 1.389, 7.582], [9.391, 5.947, 7.756], [3.095, 3.537, 5.611], [1.139, 2.069, 4.078], [3.852, 0.002, 4.412], [6.723, 6.814, 7.11], [2.369, 5.952, 7.607], [5.822, 10.211, 2.201], [6.058, 1.968, 3.855], [1.461, 9.546, 5.328], [7.996, 7.957, 1.9], [0.45, 5.05, 5.132], [4.222, 8.737, 7.084], [8.887, 2.793, 8.381], [2.767, 4.51, 0.387], [10.238, 5.502, 0.713], [8.967, 0.654, 2.739], [6.421, 9.97, 6.352], [5.483, 6.868, 2.127], [2.204, 6.323, 2.899], [10.234, 7.776, 3.138]], "Ge": [[8.692, 3.168, 0.876], [1.318, 1.973, 1.08], [5.23, 4.556, 7.533], [6.605, 9.456, 9.398], [4.332, 4.301, 3.147], [6.566, 5.86, 9.948], [1.899, 9.617, 9.699]], "O": [[1.627, 8.154, 2.694], [8.031, 9.761, 5.488], [0.136, 1.994, 8.505], [9.452, 4.459, 2.109], [7.275, 0.826, 2.941], [7.641, 6.563, 8.744], [0.525, 0.368, 6.408], [6.05, 0.279, 0.436], [9.002, 4.685, 4.959], [5.233, 6.27, 8.115], [9.505, 4.176, 9.951], [9.219, 9.223, 2.493], [7.783, 2.296, 9.762], [2.969, 5.575, 9.253], [1.738, 2.66, 2.592], [5.859, 8.203, 6.333], [6.532, 5.124, 6.382], [9.714, 1.713, 1.411], [3.168, 9.031, 5.568], [5.341, 2.876, 7.107], [8.3, 2.132, 6.641], [6.32, 8.45, 2.313], [10.218, 6.484, 9.247], [9.682, 7.149, 1.346], [0.273, 9.223, 9.37], [8.374, 7.165, 3.661], [0.79, 5.73, 6.789], [1.86, 3.099, 10.168], [2.955, 8.362, 0.145], [4.385, 3.022, 4.397], [4.125, 9.758, 2.739], [0.686, 6.188, 3.834], [5.119, 6.639, 0.377], [2.533, 0.256, 8.363], [2.788, 2.214, 6.82], [1.675, 5.521, 1.345], [4.841, 0.17, 7.137], [7.087, 3.28, 4.408], [7.333, 10.024, 7.952], [7.271, 6.222, 1.384], [1.916, 0.318, 0.961], [7.168, 3.524, 1.722], [3.784, 7.106, 2.448], [3.519, 4.857, 6.727], [5.511, 0.529, 4.805], [3.017, 7.607, 7.783], [0.117, 8.535, 4.847], [7.913, 8.606, 0.103], [6.011, 4.271, 9.386], [3.007, 5.091, 3.943], [4.307, 2.093, 9.447], [1.329, 3.473, 5.144], [9.756, 1.367, 4.173], [5.725, 5.435, 3.237], [4.192, 4.073, 1.391], [8.718, 4.342, 7.527], [2.178, 0.666, 4.366], [8.487, 7.077, 6.58], [5.127, 8.599, 8.902], [5.184, 1.779, 2.289]], "Zr": [[7.838, 4.914, 3.251], [5.728, 2.449, 0.418]]}}, "run_times": ["melt and quench on the learned potential PET-MAD-S 1.6 (with VASP's single points, to correct its pressure), 6 runs (97 to 100 atoms): 6,809 to 7,153 s each on 4 vCPUs (AMD EPYC).", "r²SCAN+rVV10 relaxation in VASP, 6 runs (97 to 100 atoms): 329 to 530 s each on 16 vCPUs (AMD EPYC, Intel Xeon).", "r²SCAN response to a field in VASP, 4 runs (97 to 100 atoms): 599 to 2,331 s each on 16 vCPUs (AMD EPYC, Intel Xeon).", "r²SCAN+rVV10 force constants in VASP, 4 runs (97 to 100 atoms): 668 to 944 s each on 16 vCPUs (AMD EPYC, Intel Xeon).", "r²SCAN+rVV10 elastic constants in VASP, 6 runs (97 to 100 atoms): 1,176 to 2,446 s each on 16 vCPUs (AMD EPYC, Intel Xeon).", "HSE06 levels in VASP, 4 runs (97 to 100 atoms): 111 to 287 s each on 16 vCPUs (Intel Xeon).", "r²SCAN optical spectrum in VASP, 4 runs (97 to 100 atoms): 539 to 1,205 s each on 16 vCPUs (AMD EPYC, Intel Xeon)."]}